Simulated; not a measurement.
{"formula": "TbMoO4F", "space_group": "P2_1/c", "property": "electric field gradients and quadrupole couplings", "method": {"name": "r²SCAN", "program": "our DFT code", "known_error": "In our tests on 74 crystals, 83 quadrupole couplings of various elements lay typically 10% from the measured ones, and within 25% four times in five, though small ones can be far off."}, "notes": ["The gradients are for atoms at rest. Vzz is the tensor's principal value of largest size. A coupling is the size of eQVzz/h, for the isotope's tabulated quadrupole moment Q (Stone, IAEA, INDC(NDS)-0833, 2021). A site's number counts its element's sites in the structure's order.", "Any hyperfine field from the 4f moments of Tb is left out.", "The remaining notes are on the crystal's structure and ground state.", "Tb is calculated as trivalent, with its 4f electrons held in the core, so their moment and levels are left out. Its PAW file is pslibrary's, regenerated with an added f projector that was set by agreement with VASP.", "Tb's filled 4f level can really lie above the anions' bands, and narrow the gap greatly.", "The gap in r²SCAN is usually too narrow, unless a real 4f level lies inside it."], "caution": "Some of these results are doubtful; see the notes after them.", "structure": {"cell": {"a": 5.217, "b": 12.321, "c": 6.674, "beta": 113.07}, "sites": [["Tb", "4e", 0.1386, 0.0516, 0.3], ["Mo", "4e", 0.422, 0.1432, 0.8706], ["O", "4e", 0.1931, 0.0657, 0.9614], ["O", "4e", 0.264, 0.6535, 0.4079], ["O", "4e", 0.3079, 0.2242, 0.2935], ["O", "4e", 0.495, 0.0693, 0.6644], ["F", "4e", 0.0453, 0.5987, 0.9622]], "relaxed_in": "r²SCAN", "starting_structure": "a calculated one from the Materials Project"}, "values": {"sites": {"Tb": {"Vzz_1e21_V_per_m2": null}, "Mo": {"Vzz_1e21_V_per_m2": 5.59, "asymmetry": 0.77, "isotope": "95Mo", "quadrupole_coupling_size_MHz": 2.97, "highest_NQR_line_MHz": 0.817}, "O1": {"Vzz_1e21_V_per_m2": 3.41, "asymmetry": 0.57, "Vzz_axis": "towards a neighbouring Mo", "isotope": "17O", "quadrupole_coupling_size_MHz": 2.11, "highest_NQR_line_MHz": 0.599}, "O2": {"Vzz_1e21_V_per_m2": -2.23, "asymmetry": 0.5, "Vzz_axis": "at 74° to its shortest bond (to Mo)", "isotope": "17O", "quadrupole_coupling_size_MHz": 1.38, "highest_NQR_line_MHz": 0.396}, "O3": {"Vzz_1e21_V_per_m2": -2.63, "asymmetry": 1.0, "isotope": "17O", "quadrupole_coupling_size_MHz": 1.63, "highest_NQR_line_MHz": 0.43}, "O4": {"Vzz_1e21_V_per_m2": 3.42, "asymmetry": 0.06, "Vzz_axis": "towards a neighbouring Mo", "isotope": "17O", "quadrupole_coupling_size_MHz": 2.12, "highest_NQR_line_MHz": 0.635}, "F": {"Vzz_1e21_V_per_m2": -2.6, "asymmetry": 0.76}}}, "ground_state": {"method": "r²SCAN", "program": "our DFT code", "energy_above_hull_meV_per_atom": 0, "magnetic_order_without_4f_moments": "none"}, "notes_on_the_results": {"notes": ["In 10²¹ V/m², Vzz comes out as +9.23 (asymmetry 0.56) at Tb. That isn't given as a value, since the 4f electrons are frozen as a round shell, which leaves out their own gradient.", "By Löwdin's projections, O1's p orbital along the axis of Vzz holds 1.55 electrons, and the two across it 1.67 each on average; O3's p orbital along the axis of Vzz holds 1.64 electrons, and the two across it 1.57 each on average; O4's p orbital along the axis of Vzz holds 1.55 electrons, and the two across it 1.67 each on average. These counts move charge from anions to cations, so they compare only between sites with like neighbours, and to about 0.03 electron. In our tests an imbalance of under 0.2 electron followed the gradient poorly.", "Where the asymmetry is near 1, Vzz's sign and axis say little."]}, "run_times": {"this_property": ["Our DFT code, r²SCAN single point with electric field gradients (28 atoms, 96 k-points): 18 s on 16 vCPUs (AMD EPYC).", "Our DFT code, r²SCAN single point (28 atoms, 96 k-points): 25 s on 16 vCPUs (AMD EPYC).", "Together these used 11 vCPU-minutes."]}}